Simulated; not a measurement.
{"material": "amorphous SiO₂/largely crystalline HfO₂ with an oxide layer of 75% Sr and 25% La", "family": "dipole layers between amorphous silica and largely crystalline hafnia", "design": {"dopant": "La", "codopant": "Sr", "share": 75}, "added_cations_1e14_per_cm2": {"La": 1.81, "Sr": 5.44}, "method": "Learned potentials made this structure. NEP89 quenched the two films, and PET-MAD relaxed them, and then, with every mass set to 25 u, melted the middle of the stack at 5000 K, held it at 3200 K for 4.5 ps, cooled it to 1400 K in 9 ps and then to 100 K, and relaxed it. r²SCAN at 500 eV (PAW, Γ point, dipole correction) then relaxed it for up to 12 steps, towards 0.12 eV/Å. Atoms tagged 0 stayed where the potentials put them, and those tagged 2 moved as one body. The undoped stacks' and crystalline oxides' values were calculated beforehand in the DFT code, with the same PAW files. A threshold shift is the vacuum step of a blank, which is the same stack with a layer of HfO₂, less this stack's.", "check_against_measurements": "This method missed its check: for six elements, differences between mean shifts were 0.32 V off, where 0.25 was allowed and predicting no change gives 0.44. That supports a large change's direction, and not its size. The other quantities are unchecked. Measured with Sr alone, in other stacks: the most negative of five caps of unknown dose (Kirsch et al., Applied Physics Letters, 2008), whose shifts were 0.25 to 0.6 V in size (Sivasubramani et al., VLSI Symposium 2007).", "limits": "There is no silicon channel, gate metal or fixed charge, and the layer was put at the interface by hand. The potentials have no explicit long-range electrostatics. PET-MAD's energies favour large dipoles more than r²SCAN's do, so it probably exaggerates differences between layers. The slab's free faces can set its gap. The melt's height is fixed by an assumed volume for each oxide, which the added thickness mostly repeats.", "note": "This is one small glass. Its step scatters from glass to glass by 0.6 to 1.2 V, depending on the layer, so only the mean of many is a prediction. A state's shares are as the DFT code divides it among the atoms, and another division would give other shares.", "zero_of_the_shifts": "The blank only adds HfO₂ to HfO₂, which should shift nothing, yet its vacuum step lies 0.26 ± 0.05 V from that of the stack with no layer, for an unknown cause. So the zero of these shifts is unsure by about that much, and those from the blank were mostly more negative than the measured ones.", "threshold_shift_of_all_cells_V": {"mean": -1.017, "standard_error": 0.077, "cells": 128, "mean_from_the_stack_with_no_layer": -0.752}, "r2SCAN": {"vacuum_step_hafnia_less_silica_eV": -0.902, "slab_gap_eV": 4.363, "highest_filled_state_shares": {"Si": 0.04, "O": 0.94, "Hf": 0.01, "La": 0.0, "Sr": 0.01}, "lowest_empty_state_shares": {"Si": 0.0, "O": 0.4, "Hf": 0.6, "La": 0.0, "Sr": 0.0}, "threshold_shift_V": -0.699, "largest_force_left_eV_per_angstrom": 0.153, "dopants": {"La": {"effective_coordination_number": 5.57, "oxygen_bond_angstrom": 2.443, "share_of_its_oxygens_on_Si": 0.58, "share_of_its_oxygens_on_Hf": 0.42}, "Sr": {"effective_coordination_number": 5.46, "oxygen_bond_angstrom": 2.518, "share_of_its_oxygens_on_Si": 0.38, "share_of_its_oxygens_on_Hf": 0.65}}, "Si_O_Si_bridges": 42, "oxygens_on_one_Si": 11, "O_O_bonds": 0}, "structure_from_the_learned_potentials": {"cell_angstrom": [10.5, 10.5, 29.0], "elements": "Si Si Si Si O Si O O O O O O O O Si O Si O O O O Si Si O Si O Si Si O Si O Si O O Si O O Si Si O Si O O O Si O Si O O O O O O O O Si O O O Si O O O O O O Si O O O Si O O O O Hf Hf Hf O O Hf O Hf O Hf O O Hf O O Hf Hf O O Hf Hf O O Hf Hf O O O O Hf O O Hf O Hf O O Hf O O O O O O O Hf O O O O Hf Hf O O O O O Hf Hf O O O O O O O O Hf Hf O La Sr O O Sr Sr O Sr O Sr O Sr O O O La", "tags": "10110101010010101001100110010000001010010001110011011111001011010101111012222222211112211112212111111122111221212121221211121121221112221212222211111111111111111", "positions_angstrom": [[8.536, 6.211, 14.033], [0.029, 0.477, 6.181], [1.144, 10.214, 12.309], [1.242, 0.974, 9.732], [0.359, 4.674, 5.542], [9.154, 2.444, 10.83], [9.82, 3.483, 7.564], [9.021, 7.7, 14.517], [0.684, 6.24, 7.752], [9.801, 5.479, 13.284], [0.181, 1.954, 5.53], [3.672, 9.9, 7.833], [0.21, 7.339, 10.026], [10.15, 7.222, 5.553], [4.547, 3.798, 9.502], [7.643, 7.976, 5.631], [10.372, 6.025, 9.12], [6.54, 6.491, 7.429], [8.519, 3.264, 5.261], [4.601, 10.221, 10.393], [4.276, 3.395, 13.046], [5.299, 6.483, 8.441], [2.772, 0.63, 7.232], [2.745, 8.377, 9.689], [8.497, 10.271, 11.512], [7.267, 3.893, 7.483], [9.726, 9.904, 8.702], [1.867, 4.786, 10.952], [4.418, 3.445, 7.932], [9.18, 8.419, 6.058], [9.658, 9.838, 5.382], [4.358, 3.107, 6.362], [4.987, 6.878, 5.35], [2.139, 1.494, 8.46], [10.48, 4.005, 13.227], [1.559, 10.446, 6.39], [2.558, 3.557, 15.167], [0.732, 6.16, 6.122], [6.57, 6.749, 5.841], [5.207, 7.967, 9.1], [3.713, 6.039, 6.013], [9.44, 8.628, 7.677], [3.912, 6.239, 7.617], [5.395, 2.86, 10.445], [4.103, 9.188, 9.28], [2.36, 6.316, 11.165], [8.556, 4.02, 8.438], [9.779, 0.637, 7.626], [7.29, 9.702, 12.364], [1.471, 8.627, 11.989], [2.232, 6.563, 5.62], [10.437, 1.896, 10.008], [5.302, 5.316, 9.587], [9.997, 10.341, 12.203], [8.279, 3.326, 9.829], [1.676, 7.725, 10.667], [7.074, 5.351, 5.19], [8.817, 5.601, 8.761], [9.631, 3.205, 12.125], [9.993, 3.36, 5.953], [0.529, 4.801, 10.024], [1.894, 0.722, 11.202], [3.708, 4.437, 5.665], [0.697, 9.977, 9.358], [3.584, 1.677, 6.273], [1.756, 10.474, 13.73], [7.146, 3.866, 5.859], [3.059, 3.995, 10.21], [3.498, 5.809, 13.866], [8.666, 9.832, 9.922], [3.237, 4.234, 13.931], [5.812, 2.971, 5.628], [7.631, 0.291, 20.081], [0.811, 6.634, 23.757], [7.814, 6.634, 23.75], [4.314, 0.015, 22.279], [6.063, 2.68, 23.38], [7.814, 0.017, 22.281], [6.063, 4.15, 21.987], [9.566, 6.679, 21.794], [9.563, 2.679, 23.386], [3.98, 9.131, 16.241], [4.041, 9.413, 18.145], [6.839, 2.732, 18.43], [0.77, 9.805, 18.217], [6.065, 6.678, 21.794], [9.564, 4.15, 21.996], [6.082, 1.501, 16.152], [7.642, 7.98, 19.588], [4.412, 5.428, 20.172], [7.865, 9.634, 18.199], [7.814, 5.265, 22.277], [7.81, 3.827, 23.807], [0.814, 5.945, 20.019], [0.814, 5.267, 22.282], [9.378, 7.17, 16.499], [8.056, 1.362, 11.35], [7.871, 5.424, 20.213], [7.836, 4.157, 17.11], [2.536, 1.596, 19.704], [1.398, 2.931, 18.975], [0.748, 6.775, 16.176], [2.56, 1.431, 21.797], [2.562, 9.403, 21.996], [5.952, 1.356, 19.672], [0.927, 0.28, 20.098], [5.877, 0.057, 18.016], [0.812, 0.017, 22.283], [6.065, 1.427, 21.797], [6.184, 6.575, 19.654], [2.56, 6.681, 21.799], [9.475, 0.334, 18.071], [4.314, 5.266, 22.278], [6.154, 5.297, 18.001], [4.315, 6.632, 23.752], [7.598, 8.183, 16.878], [9.562, 9.402, 21.991], [4.314, 3.825, 23.805], [4.324, 2.722, 19.733], [6.064, 9.399, 21.99], [4.555, 4.063, 18.273], [4.65, 7.767, 19.144], [4.52, 2.595, 16.919], [0.813, 1.385, 23.757], [3.02, 5.326, 18.018], [9.402, 6.714, 19.675], [2.563, 2.679, 23.383], [2.633, 0.428, 18.034], [7.812, 9.076, 23.807], [0.81, 9.077, 23.808], [9.88, 8.252, 18.349], [7.652, 0.194, 16.154], [2.726, 6.59, 19.536], [2.562, 7.93, 23.384], [4.314, 9.074, 23.806], [0.814, 3.827, 23.81], [9.163, 5.687, 17.956], [7.814, 1.384, 23.756], [4.301, 0.137, 20.127], [4.313, 1.383, 23.752], [2.564, 4.152, 21.994], [9.563, 1.43, 21.8], [6.064, 7.928, 23.38], [9.562, 7.928, 23.38], [0.009, 3.197, 14.579], [9.624, 1.279, 15.725], [2.864, 1.068, 15.524], [8.408, 5.51, 15.55], [0.772, 10.149, 16.281], [6.734, 8.87, 14.659], [9.584, 2.271, 19.557], [7.259, 2.959, 15.61], [1.009, 4.432, 16.89], [1.529, 4.195, 12.488], [5.33, 5.454, 12.174], [9.45, 3.065, 17.255], [2.196, 7.998, 14.827], [2.217, 8.355, 18.688], [5.304, 0.799, 14.492], [7.147, 6.304, 13.282], [5.368, 1.172, 11.994]]}, "structure_after_r2SCAN": {"cell_angstrom": [10.5, 10.5, 29.0], "elements": "Si Si Si Si O Si O O O O O O O O Si O Si O O O O Si Si O Si O Si Si O Si O Si O O Si O O Si Si O Si O O O Si O Si O O O O O O O O Si O O O Si O O O O O O Si O O O Si O O O O Hf Hf Hf O O Hf O Hf O Hf O O Hf O O Hf Hf O O Hf Hf O O Hf Hf O O O O Hf O O Hf O Hf O O Hf O O O O O O O Hf O O O O Hf Hf O O O O O Hf Hf O O O O O O O O Hf Hf O La Sr O O Sr Sr O Sr O Sr O Sr O O O La", "tags": "10110101010010101001100110010000001010010001110011011111001011010101111012222222211112211112212111111122111221212121221211121121221112221212222211111111111111111", "positions_angstrom": [[8.809, 6.158, 13.76], [0.029, 0.477, 6.181], [1.117, 10.31, 12.276], [1.227, 0.969, 9.696], [0.359, 4.674, 5.542], [9.172, 2.395, 10.792], [9.82, 3.483, 7.564], [9.4, 7.598, 14.238], [0.684, 6.24, 7.752], [9.985, 5.384, 12.921], [0.181, 1.954, 5.53], [3.672, 9.9, 7.833], [0.188, 7.35, 10.055], [10.15, 7.222, 5.553], [4.608, 3.815, 9.482], [7.643, 7.976, 5.631], [10.38, 6.03, 9.133], [6.54, 6.491, 7.429], [8.519, 3.264, 5.261], [4.507, 10.142, 10.401], [4.383, 2.943, 12.9], [5.299, 6.483, 8.441], [2.772, 0.63, 7.232], [2.71, 8.289, 9.643], [8.497, 10.211, 11.444], [7.267, 3.893, 7.483], [9.726, 9.904, 8.702], [1.928, 4.815, 10.937], [4.418, 3.445, 7.932], [9.18, 8.419, 6.058], [9.658, 9.838, 5.382], [4.358, 3.107, 6.362], [4.987, 6.878, 5.35], [2.139, 1.494, 8.46], [10.626, 3.907, 13.122], [1.559, 10.446, 6.39], [2.748, 3.202, 14.986], [0.732, 6.16, 6.122], [6.57, 6.749, 5.841], [5.198, 7.973, 9.066], [3.713, 6.039, 6.013], [9.44, 8.628, 7.677], [3.912, 6.239, 7.617], [5.486, 2.868, 10.384], [4.053, 9.134, 9.259], [2.273, 6.355, 11.297], [8.556, 4.02, 8.438], [9.779, 0.637, 7.626], [7.296, 9.605, 12.251], [1.57, 8.742, 12.001], [2.232, 6.563, 5.62], [10.396, 1.862, 9.897], [5.373, 5.318, 9.574], [9.979, 10.296, 12.125], [8.306, 3.369, 9.866], [1.651, 7.751, 10.706], [7.074, 5.351, 5.19], [8.817, 5.601, 8.761], [9.743, 2.995, 12.128], [9.993, 3.36, 5.953], [0.589, 4.806, 10.004], [1.874, 0.775, 11.157], [3.708, 4.437, 5.665], [0.701, 9.959, 9.346], [3.584, 1.677, 6.273], [1.535, 10.86, 13.682], [7.146, 3.866, 5.859], [3.148, 4.093, 10.188], [3.798, 5.407, 13.639], [8.636, 9.79, 9.866], [3.37, 3.871, 13.719], [5.812, 2.971, 5.628], [8.202, 0.034, 19.723], [1.396, 6.305, 23.423], [8.4, 6.305, 23.416], [4.899, -0.314, 21.945], [6.648, 2.35, 23.046], [8.399, -0.312, 21.947], [6.649, 3.821, 21.653], [10.151, 6.35, 21.46], [10.148, 2.35, 23.052], [4.612, 8.683, 15.915], [4.617, 9.055, 17.808], [7.219, 2.441, 18.018], [1.35, 9.431, 17.892], [6.65, 6.349, 21.46], [10.15, 3.821, 21.662], [6.586, 1.328, 15.908], [8.22, 7.686, 19.296], [5.0, 5.094, 19.84], [8.427, 9.392, 17.899], [8.399, 4.936, 21.943], [8.395, 3.498, 23.473], [1.383, 5.618, 19.657], [1.399, 4.938, 21.948], [9.878, 6.97, 16.167], [8.059, 1.309, 11.272], [8.446, 5.096, 19.871], [8.33, 3.951, 16.74], [3.092, 1.24, 19.375], [1.936, 2.564, 18.659], [1.185, 6.399, 15.788], [3.146, 1.101, 21.463], [3.148, 9.074, 21.662], [6.463, 1.05, 19.349], [1.51, -0.077, 19.78], [6.4, -0.235, 17.693], [1.397, -0.312, 21.948], [6.651, 1.098, 21.463], [6.767, 6.279, 19.328], [3.145, 6.352, 21.465], [10.094, 0.025, 17.702], [4.899, 4.937, 21.944], [6.691, 5.028, 17.671], [4.9, 6.303, 23.418], [8.076, 7.946, 16.628], [10.148, 9.072, 21.657], [4.9, 3.496, 23.471], [4.85, 2.394, 19.429], [6.65, 9.07, 21.656], [5.108, 3.755, 17.975], [5.21, 7.452, 18.855], [4.927, 2.319, 16.614], [1.398, 1.056, 23.423], [3.579, 5.026, 17.693], [9.963, 6.398, 19.342], [3.149, 2.35, 23.048], [3.21, 0.072, 17.692], [8.397, 8.747, 23.473], [1.396, 8.748, 23.474], [10.428, 7.943, 18.043], [8.17, 0.023, 15.855], [3.312, 6.261, 19.218], [3.148, 7.6, 23.05], [4.899, 8.745, 23.472], [1.399, 3.498, 23.476], [9.684, 5.44, 17.591], [8.399, 1.055, 23.422], [4.867, -0.198, 19.798], [4.898, 1.054, 23.417], [3.149, 3.823, 21.659], [10.148, 1.101, 21.466], [6.649, 7.599, 23.046], [10.148, 7.599, 23.046], [0.16, 3.231, 14.525], [10.202, 0.988, 15.403], [3.345, 0.826, 15.285], [8.752, 5.4, 15.245], [1.368, 9.583, 15.956], [6.956, 8.653, 14.537], [10.135, 1.923, 19.238], [7.597, 2.847, 15.244], [1.423, 4.178, 16.754], [1.686, 4.031, 12.403], [5.758, 4.953, 12.14], [9.849, 2.768, 17.015], [2.719, 7.588, 14.632], [2.794, 7.993, 18.325], [5.655, 0.556, 14.342], [7.368, 6.295, 13.114], [5.517, 1.022, 11.897]]}, "run_times": ["melt and quench of 2 cells with the learned potential PET-MAD, 64 runs (161 atoms): 2,054 to 5,359 s each on 4 vCPUs (AMD EPYC, Intel Xeon).", "r²SCAN relaxation, 128 runs (161 atoms): 134 to 1,491 s each on 16 vCPUs (AMD EPYC, Intel Xeon).", "HSE06 single point, 4 runs (161 atoms): 350 to 534 s each on 16 vCPUs (AMD EPYC)."]}